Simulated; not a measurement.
{"formula": "La2Sc2Sb2P", "space_group": "I4/mmm", "property": "Mössbauer parameters", "of": {"nucleus": "121Sb"}, "method": {"name": "r²SCAN+rVV10", "program": "dft", "known_error": "In our tests its isomer shifts missed 16 measured ones by 0.5 mm/s on average, and its quadrupole couplings missed 83 measured ones of various elements, three of them Sb's, by 10% in the median."}, "notes": ["The parameters are for atoms at rest. Velocities are for the γ ray of 37.13 keV. The coupling is eQVzz, for the ground level's tabulated quadrupole moment Q of −543 mb (Stone, IAEA, INDC(NDS)-0833, 2021).", "The isomer shift is against InSb, from the density at the nucleus by a straight line that is fitted to the measured shifts of 16 sites. In our tests that line put InSb itself at +0.47 mm/s, and not at zero. How well it ranks similar crystals hasn't been tested.", "Spin–orbit coupling is left out, which can move the gradients at and beside Sb. In our tests it moved some heavy elements' by next to nothing, and Bi's in Bi₂Se₃ by over half."], "structure": {"cell": {"a": 4.827, "c": 16.577}, "sites": [["La", "4e", 0, 0, 0.1711], ["Sc", "4c", 0, 0.5, 0], ["Sb", "4e", 0, 0, 0.3717], ["P", "2a", 0, 0, 0]], "relaxed_in": "r²SCAN+rVV10", "starting_structure": "a calculated one from the Alexandria database"}, "values": {"sites": {"Sb": {"isomer_shift_mm_per_s": 1.39, "quadrupole_coupling_mm_per_s": 1.07, "Vzz_1e21_V_per_m2": -2.45, "asymmetry": 0, "Vzz_axis": "along c (towards a neighbouring La)"}}}, "ground_state": {"method": "r²SCAN+rVV10", "program": "dft", "energy_above_hull_meV_per_atom": 109, "magnetic_order": "none"}, "notes_on_the_results": {"notes": ["By Löwdin's projections, Sb's valence shell holds 1.58 s and 3.97 p electrons, of which the p orbital along the axis of Vzz holds 1.34 electrons, and the two across it 1.31 each on average. These counts move charge from anions to cations, so they compare only between sites with like neighbours, and to about 0.03 electron. In our tests an imbalance of under 0.2 electron followed the gradient poorly. In a few test crystals an s electron was worth about −19 mm/s of shift, and a p electron +1."]}, "run_times": {"this_property": ["r²SCAN+rVV10 single point with electric field gradients, 2 runs (7 atoms): 6 s (1,125 k-points) and 16 s (2,304 k-points) on 16 vCPUs (AMD EPYC).", "r²SCAN+rVV10 single point (7 atoms, 512 k-points): 17 s on 4 vCPUs (AMD EPYC).", "Together these used 7.0 vCPU-minutes."]}}